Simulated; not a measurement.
{"formula": "Sc2Co", "space_group": "I4/mcm", "property": "relaxed structure and ground state", "method": {"name": "r²SCANh", "program": "dft", "in_general": "The crystal is relaxed with density functional theory in a plane-wave PAW code, using r²SCANh, a hybrid of r²SCAN with a tenth of exact exchange, with spin. DFT starts from a learned potential's guess (PET-MAD or PET-OMat) where that lies near the starting structure, and from the starting structure too where the guess goes far. A few collinear magnetic orders are tried wherever a moment survives, and the relaxation keeps the starting symmetry unless such an order lowers it. All this is at 0 K, for perfectly ordered crystals, without zero-point energy, spin–orbit coupling, a Hubbard U or long-range dispersion forces. Here r²SCAN relaxes each crystal first and searches its magnetic orders. r²SCANh then relaxes it again on a coarser k-mesh, and its energy is corrected to the usual mesh by the change that r²SCAN shows between the two. That leaves an error of about 2 meV per atom in an insulator, and up to 20 in a metal. Where both functionals give a crystal no moments and a gap of over 0.15 eV, and r²SCAN shows that the coarser mesh displaces its structure, that is corrected in the same way.", "caveats": ["In a magnetic alloy or element, r²SCANh has several states of the d orbitals, and one of lower symmetry may lie below this one. In our tests in HSE06 one did in four of eight such metals, by 0.04 to 0.21 eV per atom.", "The hcp Co that was compared keeps the crystal's symmetry. In our tests in HSE06, a state of its d orbitals with lower symmetry lay up to 0.11 eV per atom below that, though still above fcc Co."]}, "notes": ["In a magnetic alloy or element, r²SCANh has several states of the d orbitals, and one of lower symmetry may lie below this one. In our tests in HSE06 one did in four of eight such metals, by 0.04 to 0.21 eV per atom.", "r²SCANh began from r²SCAN's result, and ran on a coarser k-mesh. Its energy is corrected to the usual mesh by the change that r²SCAN shows between the two, which in a metal leaves it uncertain by 5 to 20 meV per atom.", "The hcp Co that was compared keeps the crystal's symmetry. In our tests in HSE06, a state of its d orbitals with lower symmetry lay up to 0.11 eV per atom below that, though still above fcc Co."], "structure": {"cell": {"a": 6.406, "c": 5.661}, "sites": [["Sc", "8h", 0.1832, 0.6832, 0], ["Co", "4a", 0, 0, 0.25]], "relaxed_in": "r²SCANh", "starting_structure": "a measured one from the Crystallography Open Database", "before_relaxation": {"space_group": "I4/mcm", "cell": {"a": 6.377, "c": 5.618}, "sites": [["Sc", "8h", 0.1744, 0.6744, 0], ["Co", "4a", 0, 0, 0.25]]}}, "values": {"volume_Å3_per_atom": 19.36, "density_g_per_cm3": 4.26, "formation_energy_eV_per_atom": -0.1, "band_gap_eV": 0.0, "magnetic_order": "antiferromagnetic", "net_spin_moment_μB_per_formula_unit": 0.0, "largest_atomic_spin_moment_μB": 1.46}, "measured": ["Measured at an unlisted temperature: a = 6.377 Å and c = 5.618 Å (Havinga et al., Journal of the Less-Common Metals 27, 169, 1972; COD 1524513). The relaxed volume is 1.7% larger. In the measured cell, the relaxed fractional coordinates put every atom within 0.08 Å of its measured place."], "notes_on_the_results": {"notes": ["Relaxed Sc₂Co: space group I4/mcm, 6 atoms in the primitive cell, 19.36 Å³ per atom, 4.26 g/cm³", "Neighbours: Sc has 4 Co at 2.74 Å and 11 Sc (2 at 3.08, 5 at 3.32 and 4 at 3.68 Å). Co has 8 Sc at 2.74 Å and 2 Co at 2.83 Å.", "Formation energy: −0.100 eV per atom, from hcp Sc (space group P6_3/mmc, ferromagnetic in the lowest state that our search found in r²SCANh, unlike the real metal; the moments lower it by about 75 meV per atom) and ferromagnetic fcc Co (space group Fm-3m; r²SCANh puts this form 136 meV per atom lower than hcp Co).", "Magnetism: antiferromagnetic, with no net moment. Spins are opposed in all of the Co–Co pairs at 2.83 Å. The spins form alternating (001) layers, 2.8 Å apart. The moments within atomic spheres, whose radii are about 0.4 of each atom's shortest bond and so grow with it, are Co ±1.46 μB. This order is the lowest that a search in r²SCAN found from 17 collinear starts.", "r²SCAN had relaxed the crystal to 18.74 Å³ per atom.", "Band gap (r²SCANh): none, so it is a metal."]}, "run_times": {"this_calculation": ["r²SCAN single point, 22 runs: from 3 s (6 atoms, 7×7×7 k-mesh, light settings) to 74 s (6 atoms, 7×7×7 k-mesh, spin-polarised, light settings) on 4 vCPUs, summing to 7.8 min.", "r²SCAN single point, 3 runs (12 atoms, spin-polarised): from 11 s (144 k-points, light settings) to 20 s (384 k-points) on 16 vCPUs, summing to 43 s.", "r²SCAN single point (12 atoms, 144 k-points, spin-polarised, light settings): 3 s on one H100 GPU.", "r²SCAN relaxation (6 atoms, 7×7×7 k-mesh, spin-polarised, 5 steps): 14 s on 16 vCPUs (AMD EPYC).", "r²SCAN relaxation (12 atoms, 180 k-points, spin-polarised, 5 steps): 4 s on one H100 GPU.", "r²SCAN relaxation (6 atoms, 7×7×7 k-mesh, spin-polarised, 5 steps): 31 s on 4 vCPUs (AMD EPYC 9R45).", "r²SCANh single point, 4 runs (spin-polarised): from 84 s (6 atoms, 108 k-points) to 3.1 min (12 atoms, 54 k-points) on 16 vCPUs, summing to 8.9 min.", "r²SCANh relaxation (12 atoms, 54 k-points, spin-polarised, 7 steps): 13 min on 16 vCPUs (Intel Xeon).", "Together these used 6.6 vCPU-hours and 7 s of an H100."]}}